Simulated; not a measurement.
{"conductor": "RhAl (CsCl type)", "grain_boundary": "asymmetric 40.5° boundary (5 -14 3)/(-5 -13 6) (Σ23)", "series": ["Asymmetric high-angle grain boundaries in RhAl (CsCl type)", "The asymmetric 40.5° boundary (5 -14 3)/(-5 -13 6) (Σ23) in cubic conductors"], "method_of_the_energies": "Plane-wave PAW DFT in our DFT code, at 0 K, without vibrations or spin–orbit coupling. The periodic cell has 330 atoms, and two boundaries about 17 Å apart, which an inversion makes alike. r²SCAN relaxed its atoms (to 0.015 eV/Å, on a coarser mesh, and without the program's test for saddles) and its third vector. The energies are single points on a mesh of 16 k-points in the whole zone, in a single layer along the normal, with a Gaussian smearing of 0.15 eV extrapolated to none, and with the search for lower electronic states on. Those in PBEsol and RPBE are on r²SCAN's structures, scaled evenly to each method's own bulk volume. The plane waves fade out smoothly around 450 eV in r²SCAN, 450 eV in PBEsol and 450 eV in RPBE. The boundary's energy is the excess over the perfect crystal, on the same k-points in the plane, so that much of their error cancels.", "method_of_the_resistance": "Landauer transmission at zero bias between two semi-infinite perfect crystals, from plane-wave PAW DFT in our DFT code, in r²SCAN, PBEsol and LAK (the meta-GGA of Lebeda, Aschebrock and Kümmel), all on one structure. The junction's potential comes from a slab of 470 atoms, with about 15 Å or more of each crystal, k-points that span 38 Å or more, a Gaussian smearing of 0.1 eV and no search for lower electronic states. Each crystal's potential comes from a bulk run of its own. The plane waves fade out smoothly around 450 eV in r²SCAN, 360 eV in PBEsol and 570 eV in LAK. The conductance per area, G, is averaged over the electrons' energies at 300 K, with the atoms at rest, and is summed over 42 inequivalent k-points in r²SCAN, on a fixed mesh of 10×8. With G₁ and G₂ the perfect crystals' ballistic conductances, the specific resistance is 1/G − (1/G₁ + 1/G₂)/2, a formula that takes the arriving electrons' directions to be randomised. 1 fΩ m² is 10⁻¹⁵ Ω m². The junction is one boundary of the periodic cell, cut midway to the next on each side, and not relaxed again. The program's second, refined self-consistent run was left out.", "structure_found_by": "Learned potentials only proposed the structures. 4 independent searches, and one more from their best, made 14,768 trials on the learned NEP89 and PET-MAD-XS, many with annealing, that varied the grains' slide and the boundary's number of atoms, and exchanged unlike atoms, at the crystal's own composition. The learned PET-MAD ranked the best, and another learned potential annealed the lowest again. r²SCAN relaxed 13 candidates, and this is the lowest that ended soundly, as the relaxation's mesh ranked them. No larger repeat was tried, and the search kept the boundary to a layer about 10 Å thick.", "tests": "These tests began from our usual meshes, which have a single layer of k-points along the normal. We tested one randomly drawn high-angle boundary in each of nine conductors, in r²SCAN. Grains about 1.7 times as thick changed the energy by at most 3%. Outside MoSi2, they changed the resistance by 4% in Cu and by under 2% in the rest. In six, 18 Å of each crystal in place of 11, and a finer sum over k-points, each changed the resistance by under 1%. MoSi2's changed by 7% with a longer slab and by 2% with a finer sum. Searches twice as long, from other seeds, changed the energy by at most 1.9% for eight boundaries in elemental metals and eight in compounds, but two of their resistances by 5 and 9%. For one boundary each in CoAl, RhAl, IrAl, NiSi and NiSi2, 22 Å of each crystal in place of 15 changed the resistance by at most 0.4%, though a crystal's potential had strayed by up to 0.5 eV. On 15 ordered grain boundaries in 11 conductors, 25 Å of each crystal in the slab changed the resistance by at most 0.5%. As a second code, SIESTA with TBtrans repeated 21 of our smaller general boundaries and faults in PBEsol, on the same structures and by the same formula. Of those, 9 had guests, and all were drawn at random. Our DFT code's whole resistance differed from SIESTA's by a median 0.9%, and by at most 19%.", "lab_check": "We found no usable measurement of the resistance of a boundary or fault in such a compound. On elemental metals' clean boundaries this method missed its lab check, as in earlier studies, since real polycrystals resisted up to several times as much. These energies haven't been compared with measurements.", "geometry": {"chosen": "At random, from the boundaries with unlike planes on the two sides that fit a small periodic cell, are turned by over 15° and lie over 10° from a symmetric one, leaving out those near Σ3 to Σ11. It stands for a general boundary, but isn't a draw from a real film's.", "lower grain": {"plane": "(5 -14 3)", "along_x": "[-1 -1 -3]"}, "upper grain": {"plane": "(-5 -13 6)", "along_x": "[-1 -1 -3]"}, "disorientation_deg": 40.5, "that_smallest_equivalent_rotation's_axis_from_the_boundary's_normal_deg": 90, "sigma": 23, "largest_strain_of_either_grain_in_the_plane_percent": 0.0, "r²SCAN_lattice_constants_A": [2.979, 2.979, 2.979]}, "doubts": ["Some of these results are doubtful; see the notes after them."], "energy_J_m2": {"r²SCAN": 1.72, "PBEsol": 1.68, "RPBE": 1.46}, "resistance": {"r²SCAN": {"specific_resistance_fOhm_m2": 3.53, "conductance_per_fOhm_m2": 0.1719, "perfect_crystal's_ballistic_conductance_per_fOhm_m2": {"lower grain": 0.445, "upper grain": 0.431}, "percent_of_channels_reflected": {"lower grain": 61.3, "upper grain": 60.1}, "percent_that_must_reflect_for_want_of_a_channel_at_the_same_wavevector_of_this_cell": {"lower grain": 8.0, "upper grain": 5.0}, "change_in_the_resistance_on_every_other_k_point_percent": 0.5}, "PBEsol": {"specific_resistance_fOhm_m2": 3.44, "conductance_per_fOhm_m2": 0.1761, "perfect_crystal's_ballistic_conductance_per_fOhm_m2": {"lower grain": 0.454, "upper grain": 0.441}, "percent_of_channels_reflected": {"lower grain": 61.2, "upper grain": 60.0}, "percent_that_must_reflect_for_want_of_a_channel_at_the_same_wavevector_of_this_cell": {"lower grain": 8.0, "upper grain": 5.0}, "change_in_the_resistance_on_every_other_k_point_percent": 1.1}, "LAK": {"specific_resistance_fOhm_m2": 3.75, "conductance_per_fOhm_m2": 0.1636, "perfect_crystal's_ballistic_conductance_per_fOhm_m2": {"lower grain": 0.43, "upper grain": 0.417}, "percent_of_channels_reflected": {"lower grain": 62.0, "upper grain": 60.7}, "percent_that_must_reflect_for_want_of_a_channel_at_the_same_wavevector_of_this_cell": {"lower grain": 8.0, "upper grain": 5.0}, "change_in_the_resistance_on_every_other_k_point_percent": -0.8}}, "its_range_across_methods_as_percent_of_their_mean": 8.6, "resistivity_that_one_such_boundary_across_a_line_every_10_nm_would_add_uOhm_cm": {"r²SCAN": 35.3, "PBEsol": 34.4, "LAK": 37.5}, "resistance_over_that_of_a_wall_that_scatters_every_electron_at_random": {"r²SCAN": 1.5, "PBEsol": 1.5, "LAK": 1.6}, "copper_by_the_same_methods": {"of": "the same boundary", "specific_resistance_fOhm_m2": {"r²SCAN": 0.198, "PBEsol": 0.197, "LAK": 0.201}, "this_one's_over_that": {"r²SCAN": 18, "PBEsol": 17, "LAK": 19}}, "another_form_of_this_boundary": {"about": "In r²SCAN, the highest form on which one of the searches ended, as the relaxation's mesh ranked them.", "energy_J_m2": 1.72, "specific_resistance_fOhm_m2": 3.8}, "the_boundary": {"about": "In r²SCAN, against the perfect crystal with as many atoms. An atom is disturbed if its dozen or so nearest neighbours lie, as a root mean square, over 0.26 Å from their places on either side, where one of the wrong element counts as missing.", "repeat's_area_A2": 134.6, "excess_volume_A3_per_A2": 0.48, "disturbed_atoms_per_nm2": 38.6, "thickness_of_their_layer_A": 5.8, "change_in_pairs_within_2.78_A_per_nm2": {"Al–Al": 5.2, "Al–Rh": -32.7, "Rh–Rh": 3.7}, "shortest_distances_A": {"Al–Al": {"here": 2.57, "in_the_bulk": 2.98}, "Al–Rh": {"here": 2.41, "in_the_bulk": 2.58}, "Rh–Rh": {"here": 2.54, "in_the_bulk": 2.98}}, "roomiest_hole's_distance_to_its_atoms_A": {"here": 2.18, "in_the_bulk": 1.67}}, "structure": {"repeat_in_the_plane_A": [[9.8787, 0.0, 0.0], [0.8981, 13.6198, 0.0]], "lower_crystal": {"fills_the_heights_below_A": 0.0, "vectors_A": [[9.8787, 0.0, 0.0], [0.8981, 13.6198, 0.0], [-4.4903, -4.915, 0.1964]], "atoms_A": [["Rh", 9.43, 1.332, 0.491], ["Al", 7.185, 2.457, -0.098]]}, "atoms_between_A": [["Al", 3.596, 11.169, 0.093], ["Rh", 8.534, 11.17, 0.098], ["Rh", 4.039, 6.247, 0.278], ["Al", 8.981, 6.243, 0.298], ["Rh", 9.432, 1.327, 0.498], ["Al", 4.491, 1.329, 0.501], ["Rh", 5.842, 10.043, 0.681], ["Al", 0.901, 10.043, 0.687], ["Rh", 1.348, 5.113, 0.874], ["Al", 6.288, 5.111, 0.886], ["Rh", 6.738, 0.206, 1.083], ["Al", 1.8, 0.205, 1.093], ["Rh", 3.147, 8.915, 1.259], ["Al", 8.089, 8.913, 1.282], ["Rh", 8.534, 3.986, 1.473], ["Al", 3.594, 3.982, 1.479], ["Rh", 4.95, 12.701, 1.666], ["Al", 9.89, 12.704, 1.685], ["Rh", 10.33, 7.785, 1.846], ["Al", 5.394, 7.782, 1.864], ["Rh", 5.843, 2.86, 2.072], ["Al", 0.903, 2.856, 2.083], ["Rh", 2.252, 11.578, 2.248], ["Al", 7.199, 11.577, 2.268], ["Al", 2.702, 6.649, 2.447], ["Rh", 7.641, 6.647, 2.453], ["Rh", 3.154, 1.734, 2.663], ["Al", 8.099, 1.738, 2.679], ["Rh", 9.442, 10.451, 2.852], ["Al", 4.501, 10.449, 2.861], ["Rh", 4.942, 5.518, 3.012], ["Al", 9.895, 5.512, 3.043], ["Rh", 0.468, 0.609, 3.269], ["Al", 5.407, 0.622, 3.285], ["Rh", 6.751, 9.321, 3.421], ["Al", 1.816, 9.317, 3.43], ["Rh", 2.252, 4.393, 3.616], ["Al", 7.199, 4.383, 3.657], ["Rh", 8.554, 13.115, 3.834], ["Al", 3.619, 13.103, 3.858], ["Rh", 4.059, 8.187, 3.988], ["Al", 9.009, 8.18, 4.028], ["Rh", 9.452, 3.266, 4.221], ["Al", 4.494, 3.266, 4.284], ["Rh", 5.87, 11.982, 4.413], ["Al", 0.945, 11.978, 4.456], ["Rh", 1.355, 7.061, 4.548], ["Al", 6.283, 7.039, 4.606], ["Rh", 6.777, 2.151, 4.836], ["Al", 1.838, 2.133, 4.87], ["Rh", 3.159, 10.852, 4.975], ["Al", 8.092, 10.871, 5.041], ["Rh", 8.564, 5.917, 5.17], ["Al", 3.625, 5.898, 5.187], ["Rh", 4.069, 1.006, 5.425], ["Al", 9.006, 1.014, 5.497], ["Rh", 10.361, 9.704, 5.578], ["Al", 5.414, 9.72, 5.613], ["Rh", 5.886, 4.792, 5.798], ["Al", 0.936, 4.79, 5.85], ["Rh", 2.329, 13.465, 6.04], ["Al", 7.27, 13.505, 6.079], ["Rh", 7.649, 8.581, 6.139], ["Al", 2.712, 8.592, 6.155], ["Rh", 3.179, 3.656, 6.428], ["Al", 8.116, 3.642, 6.556], ["Rh", 9.511, 12.325, 6.585], ["Al", 4.609, 12.352, 6.609], ["Rh", 4.99, 7.404, 6.757], ["Al", 9.912, 7.408, 6.848], ["Rh", 0.528, 2.507, 6.956], ["Al", 5.44, 2.547, 6.981], ["Rh", 2.329, 6.406, 7.185], ["Al", 7.266, 6.398, 7.242], ["Rh", 6.817, 11.214, 7.255], ["Al", 1.862, 11.258, 7.446], ["Rh", 4.047, 10.018, 7.608], ["Al", 8.984, 9.999, 7.64], ["Rh", 7.724, 1.415, 7.685], ["Al", 2.83, 1.467, 7.818], ["Rh", 9.419, 5.217, 7.921], ["Al", 4.546, 5.156, 7.981], ["Rh", 5.124, 0.343, 8.11], ["Al", 0.11, 0.303, 8.145], ["Rh", 1.34, 8.92, 8.317], ["Al", 6.347, 8.828, 8.352], ["Rh", 3.593, 12.715, 8.799], ["Al", 8.539, 12.584, 8.835], ["Al", 0.978, 3.349, 9.197], ["Al", 3.575, 7.783, 9.221], ["Rh", 8.523, 7.742, 9.287], ["Rh", 5.856, 3.222, 9.314], ["Rh", 2.385, 5.406, 9.524], ["Al", 7.297, 5.281, 9.551], ["Al", 6.054, 12.074, 9.83], ["Rh", 1.15, 12.107, 9.964], ["Rh", 4.91, 9.878, 10.023], ["Al", 9.855, 9.91, 10.068], ["Al", 8.163, 2.688, 10.135], ["Rh", 6.643, 0.65, 10.317], ["Al", 1.731, 0.683, 10.349], ["Rh", 3.119, 2.761, 10.427], ["Al", 0.932, 7.22, 10.492], ["Al", 4.536, 4.963, 10.641], ["Rh", 9.506, 4.997, 10.657], ["Rh", 5.867, 7.182, 10.673], ["Al", 7.188, 9.415, 10.92], ["Rh", 2.231, 9.392, 11.025], ["Al", 3.471, 11.625, 11.112], ["Rh", 8.451, 11.608, 11.224], ["Al", 8.915, 0.194, 11.292], ["Rh", 3.978, 0.145, 11.398], ["Al", 5.349, 2.343, 11.584], ["Rh", 0.398, 2.361, 11.593], ["Al", 1.842, 4.516, 11.788], ["Rh", 6.758, 4.543, 11.828], ["Al", 8.103, 6.763, 11.836], ["Rh", 3.179, 6.743, 11.939], ["Al", 4.488, 8.902, 12.181], ["Rh", 9.393, 8.901, 12.202], ["Al", 0.868, 11.153, 12.344], ["Rh", 5.827, 11.138, 12.388], ["Al", 7.146, 13.334, 12.566], ["Rh", 2.187, 13.328, 12.614], ["Al", 2.682, 1.903, 12.738], ["Rh", 7.632, 1.915, 12.776], ["Al", 8.997, 4.099, 12.949], ["Rh", 4.065, 4.083, 13.002], ["Al", 5.41, 6.297, 13.077], ["Rh", 0.464, 6.301, 13.131], ["Al", 1.806, 8.466, 13.289], ["Rh", 6.745, 8.466, 13.342], ["Al", 8.065, 10.672, 13.535], ["Rh", 3.127, 10.678, 13.544], ["Al", 4.477, 12.86, 13.696], ["Rh", 9.419, 12.872, 13.771], ["Al", 9.866, 1.442, 13.936], ["Rh", 4.929, 1.435, 13.96], ["Al", 6.302, 3.617, 14.144], ["Rh", 1.364, 3.632, 14.153], ["Al", 2.705, 5.831, 14.287], ["Rh", 7.643, 5.822, 14.318], ["Rh", 4.051, 8.006, 14.516], ["Al", 8.985, 7.996, 14.522], ["Al", 5.391, 10.206, 14.692], ["Rh", 10.325, 10.198, 14.719], ["Rh", 6.73, 12.4, 14.929], ["Al", 1.788, 12.393, 14.93], ["Al", 7.191, 0.974, 15.103], ["Rh", 2.249, 0.971, 15.13], ["Rh", 8.544, 3.164, 15.32], ["Al", 3.598, 3.16, 15.327], ["Al", 9.893, 5.359, 15.481], ["Rh", 4.952, 5.358, 15.509], ["Al", 6.298, 7.542, 15.681], ["Rh", 1.362, 7.547, 15.685], ["Al", 2.703, 9.738, 15.878], ["Rh", 7.642, 9.738, 15.901], ["Rh", 4.048, 11.931, 16.087], ["Al", 8.99, 11.931, 16.089], ["Al", 4.497, 0.499, 16.297], ["Rh", 9.441, 0.509, 16.313], ["Al", 0.911, 2.696, 16.495], ["Rh", 5.849, 2.696, 16.497], ["Al", 7.197, 4.886, 16.682], ["Rh", 2.257, 4.886, 16.682]], "upper_crystal": {"fills_the_heights_above_A": 16.78, "vectors_A": [[-9.8787, 0.0, 0.0], [-0.8981, -13.6198, 0.0], [-3.5922, 2.191, 0.1964]], "atoms_A": [["Rh", 9.442, 4.412, 17.86], ["Al", 7.197, 4.886, 16.682]]}}, "notes_on_the_results": {"doubts": ["In r²SCAN another form, within 0.01 J/m² of this one, resists 8% more.", "In r²SCAN and PBEsol: a crystal's potential in the slab strays from its bulk's by over 0.15 eV somewhere, so the slab may be too short."]}, "run_times": ["r²SCAN relaxation of the bulk, in our DFT code (2 atoms): 7 s on 16 vCPUs (AMD EPYC).", "search for the boundary's low forms, on the learned potentials NEP89, PET-MAD-XS and PET-MAD, 5 runs: 7,583 to 7,699 s each on 32 vCPUs (AMD EPYC, Intel Xeon).", "anneals by molecular dynamics, and relaxations with a learned potential, and not DFT, 3 runs (318 to 330 atoms): 636 to 776 s each on one shared H100.", "r²SCAN relaxation of a form of the boundary, in our DFT code, 13 runs (318 to 336 atoms): 16 to 28 s each on one H100.", "r²SCAN single points of the grains' perfect crystals, in our DFT code, 2 runs (2 atoms): 8 to 24 s each on one H100.", "r²SCAN single point of the bicrystal, in our DFT code, 2 runs (330 atoms): 101 to 105 s each on one H100.", "PBEsol relaxation of the bulk, in our DFT code (2 atoms): 8 s on one H200.", "PBEsol single point of the bicrystal, in our DFT code (330 atoms): 62 s on one H100.", "PBEsol single points of the grains' perfect crystals, in our DFT code (2 atoms): 14 s on one H100.", "RPBE relaxation of the bulk, in our DFT code (2 atoms): 7 s on one H200.", "RPBE single point of the bicrystal, in our DFT code (330 atoms): 36 s on one H100.", "RPBE single points of the grains' perfect crystals, in our DFT code (2 atoms): 11 s on one H100.", "r²SCAN transmission in our DFT code, 2 runs (470 atoms): 340 to 354 s each on one H100.", "PBEsol transmission in our DFT code (470 atoms): 314 s on one H100.", "LAK transmission in our DFT code (470 atoms): 814 s on one H100."]}